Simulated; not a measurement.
{"formula": "MnNbVO6", "space_group": "Cm", "property": "refractive index and optical absorption", "method": {"name": "r²SCAN+U by independent particles, moved to HSE06's gap, without excitons, local fields, phonons or spin–orbit coupling", "program": "dft", "known_error": "We have no test on magnets, and in our tests on 54 other crystals with direct gaps over 1.2 eV, it missed the refractive index measured below the gap by 3% on average."}, "notes": ["In a magnet one shift for all transitions is crude, and those within an ion's own shell, which colour many such crystals, are missing.", "The onsets share the error of HSE06's gap. In our tests on 44 magnetic insulators of 3d metals, HSE06 missed the measured gap, mostly an edge of absorption, by 0.7 eV on average, and was usually too wide.", "The remaining notes are on the crystal's structure and ground state.", "In our tests on oxides of divalent Mn or Ni, the gap in r²SCAN with a U was mostly too narrow, by up to 1.8 eV.", "r²SCAN+U can choose the wrong magnetic order, or give one to a crystal that really has none."], "values": {"refractive_index_at_long_wavelengths": 2.3, "electronic_permittivity": 5.29, "refractive_index_at_589_nm": 2.46, "refractive_index_at_589_nm_by_polarisation": {"along c": 2.33, "along b": 2.38, "perpendicular to the bc plane": 2.65}, "birefringence_at_long_wavelengths": 0.236, "birefringence_at_589_nm": 0.321, "abbe_number": null, "onset_of_direct_absorption_at_1_per_μm_eV": 2.5, "onset_above_band_gap_eV": 0.11, "onset_of_direct_absorption_at_10_per_μm_eV": 3.17, "direct_absorption_at_589_nm_per_μm": 0, "efficiency_of_an_ideal_solar_cell_0.5_μm_thick_by_direct_absorption_percent": 11.4}, "structure": {"cell": {"a": 9.576, "b": 3.645, "c": 6.77, "beta": 114.39}, "sites": [["Mn", "2a", 0, 0, 0], ["Nb", "2a", 0.1835, 0, 0.6362], ["V", "2a", 0.8145, 0, 0.3481], ["O", "2a", 0.0184, 0, 0.7059], ["O", "2a", 0.3053, 0, 0.4169], ["O", "2a", 0.3506, 0, 0.8943], ["O", "2a", 0.663, 0, 0.1104], ["O", "2a", 0.6942, 0, 0.5458], ["O", "2a", 0.9713, 0, 0.2912]], "relaxed_in": "r²SCAN+U (U = 1.7 eV on Mn and 1 eV on V)", "starting_structure": "a calculated one from the Open Quantum Materials Database"}, "ground_state": {"method": "r²SCAN+U", "program": "dft", "energy_above_hull_meV_per_atom": 36, "magnetic_order": "antiferromagnetic"}, "notes_on_the_results": {"notes": ["Every transition is moved up by 0.93 eV, which makes the least direct gap 2.50 eV, as in HSE06. The band gap in HSE06 is 2.39 eV, and without phonons nothing is absorbed between the two.", "The transition across r²SCAN+U's least direct gap is weak: its Kane energy 2|p|²/m is 0.06 eV, as a mean over polarisations. No transition at that point up to 3.0 eV higher has a mean Kane energy of 1 eV.", "Some polarisation reaches 1 per μm at 2.50 eV, and at 2.98 eV all of them do, a spread of 0.48 eV. The first polarisation lies at 37° from a and the last nearly perpendicular to the ab plane, 56° apart.", "Up to 10 eV, the mean ε₂, smoothed by 0.1 eV, has peaks of 3.5 at 3.5 eV, 3.9 at 4.4 eV, 5.0 at 5.1 eV and 6.1 at 6.9 eV.", "The mean index rises by 0.1823 from 656 to 486 nm, for an Abbe number of 8.0, which doesn't count, since the crystal absorbs at or near those wavelengths.", "Sunlight (AM1.5G) offers 7.6 mA/cm² above the band gap of 2.39 eV, of which a film 500 nm thick on a mirror, with no reflection at its front, absorbs 6.0 by direct transitions. With only the radiative loss of a perfect absorber with that gap, a film's efficiency would be 11.4%."]}, "run_times": {"this_property": ["HSE06 single point with band energies (18 atoms, 54 k-points, bands at 7 k-points, spin-polarised): 67 s on 16 vCPUs (AMD EPYC).", "r²SCAN+U single point with independent-particle optics (18 atoms, 200 k-points, 157 bands, k·p interpolation between the k-points, spin-polarised): 77 s on 16 vCPUs (AMD EPYC).", "r²SCAN+U single point with independent-particle optics (18 atoms, 200 k-points, 1 k-point for the optics, 55 empty bands, spin-polarised): 57 s on 16 vCPUs (AMD EPYC).", "Together these used 54 vCPU-minutes."]}}